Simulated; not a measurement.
{"formula": "Re2TeSe2S", "space_group": "P-1", "property": "Bader charges", "method": {"name": "r²SCAN+rVV10, with Bader's analysis of the density", "program": "our DFT code", "known_error": "In our tests on over 100 crystals, our DFT code's and VASP's mean charges of an element differed by 0.01 e in the median, and by about 0.3 e at most, in perchlorates, where our DFT code's match a calculation with all the electrons."}, "notes": ["Sites are numbered by element in the order of the structure's list, and are given only where an element's atoms differ by 0.05 e or more.", "A Bader charge is not an oxidation state: in a salt it's usually smaller, and in an alloy it also counts how the atoms share the space.", "Our own script averages the atoms' charges, and gives any maximum of the density on a bond between two like atoms of a non-metal or metalloid to those atoms.", "The values leave out spin–orbit coupling.", "The remaining notes are on the crystal's structure and ground state.", "Without spin–orbit coupling, a narrow gap in r²SCAN+rVV10 of a compound of Sb, Te, Hg or Tl can be too wide as well as too narrow."], "structure": {"cell": {"a": 6.646, "b": 6.808, "c": 6.765, "alpha": 90.18, "beta": 103.54, "gamma": 118.37}, "sites": [["Re", "2i", 0.0105, 0.2053, 0.0039], ["Re", "2i", 0.4311, 0.1752, 0.0106], ["Te", "2i", 0.2827, 0.4027, 0.7529], ["Se", "2i", 0.2361, 0.8574, 0.7406], ["Se", "2i", 0.2433, 0.6239, 0.1856], ["S", "2i", 0.2239, 0.0927, 0.2615]], "relaxed_in": "r²SCAN+rVV10", "starting_structure": "a calculated one from the Open Quantum Materials Database"}, "values": {"mean_charges_e": {"Re": 0.75, "Te": 0.01, "Se": -0.46, "S": -0.6}, "charges_of_unlike_sites_e": {"Re1": 0.83, "Re2": 0.68, "Se1": -0.39, "Se2": -0.53}, "mean_basin_volumes_Å3": {"Re": 14.5, "Te": 29.1, "Se": 24.8, "S": 21.9}}, "ground_state": {"method": "r²SCAN+rVV10", "program": "our DFT code", "energy_above_hull_meV_per_atom": 25, "magnetic_order": "none"}, "run_times": {"this_property": ["Our DFT code, r²SCAN+rVV10 single point with Bader charges (12 atoms, 180 k-points): 37 s on 16 vCPUs (Intel Xeon)."]}}